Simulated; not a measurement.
{"formula": "BaNiO2", "space_group": "Cmcm", "property": "point defect", "of": {"defect": "N on O's site"}, "method": {"name": "HSE06 supercell at one k-point, with the atoms held where r²SCAN left them after a search in PBEsol, and corrected for its size", "program": "VASP 6.6.1, with our DFT code for the band gap and the permittivities, and pydefect 0.10.1 for the correction", "known_error": "Only two deep acceptors' levels were checked, which were 0.06 and 0.13 eV deeper than measured."}, "notes": ["Charges from +1 to −1 were calculated, in a supercell of 48 atoms whose images lie 9.5 Å apart. There, at one mean-value k-point, away from Γ, VASP relaxed seven defect structures with PBEsol, and then, with r²SCAN, the best at each charge that the defect held. A relaxation stops, often at its first step in the second functional, once it is predicted to gain under 4 meV more in the first or 8 meV in the second, and that gain is counted. One that runs out of steps may have up to 50 meV left. The size correction (after Kumagai and Oba) uses a static permittivity of 11 to 74 by axis.", "Only the nearest neighbours are listed, so longer bonds may be left out. The host's Ni may turn high-spin beside a defect, which wasn't sought, so lower states may have been missed.", "In such a compound of Ni, HSE06's gap may be too wide as well as too narrow, and the levels' depths err with it."], "caution": "Some of these results are doubtful; see the notes after them.", "structure": {"cell": {"a": 5.707, "b": 9.254, "c": 4.75}, "sites": [["Ba", "4c", 0, 0.3449, 0.25], ["Ni", "4a", 0, 0, 0], ["O", "8g", 0.2192, 0.0795, 0.25]], "relaxed_in": "r²SCAN", "starting_structure": "a calculated one from the Materials Project"}, "values": {"host_band_gap_eV": 2.68, "stable_charges": [0, -1], "transition_levels": [{"charges": "0/-1", "above_valence_band_eV": 1.35, "below_conduction_band_eV": 1.33}]}, "ground_state": {"method": "r²SCAN", "program": "our DFT code", "energy_above_hull_meV_per_atom": 0, "magnetic_order": "none"}, "notes_on_the_results": {"notes": ["VASP then ran HSE06 on three of the defect's structures and on the perfect cell, with the atoms held. Those are the states that were stable in r²SCAN or might become so, and the hybrid hasn't tested any other charge. The valence-band top is the perfect cell's highest level, moved by r²SCAN's step from its k-point to the true top, and the gap of 2.7 eV is HSE06's by our DFT code.", "As the Fermi level rises through the gap, the defect's charge goes from 0 to −1. (0/−1) lies 1.35 eV above the valence-band top and 1.33 eV below the conduction-band bottom. No positive state was found to be stable in the gap.", "Counting from the valence-band top, the study from r²SCAN's energies, in the same gap, has (0/−1) at 1.60 eV.", "At a charge of −1, it has 2 Ni at 1.84 Å and 2 Ba at 2.70 to 2.79 Å, where O had 2 Ni at 1.88 Å and 2 Ba at 2.70 to 2.76 Å. At a charge of 0, with one unpaired electron and 59% of the atoms' spin on one N, it has 2 Ni at 1.80 Å and 2 Ba at 2.73 to 2.80 Å, where O had 2 Ni at 1.88 Å and 2 Ba at 2.70 to 2.76 Å.", "Not every starting structure settled in the search for a distortion that traps a hole at a charge of −1, so a lower state at a charge of 0 may have been missed.", "The remaining notes are on the crystal's structure and ground state.", "At its size, the gap in r²SCAN is typically 20 to 40% too narrow, by our tests, and can be under half the real one."]}, "run_times": {"this_property": ["Our DFT code, r²SCAN single point (8 atoms, 72 k-points): 6 s on 4 vCPUs (AMD EPYC).", "Our DFT code, HSE06 single point with band energies (8 atoms, 126 k-points, bands at 5 k-points): 72 s on 16 vCPUs (AMD EPYC).", "Our DFT code, r²SCAN single point with band energies (8 atoms, 180 k-points, bands at 4 k-points): 7 s on 4 vCPUs (AMD EPYC).", "Our DFT code, r²SCAN DFPT Γ-point phonons, permittivity and Born charges with their ground state (8 atoms, 216 k-points, further k-points of its own for the field's response): 41 s on 16 vCPUs (AMD EPYC).", "Our DFT code, r²SCAN DFPT Γ-point phonons with their ground state (8 atoms, 756 k-points): 35 s on 16 vCPUs (AMD EPYC).", "pydefect, finite-size charge corrections, 13 runs: 2 to 5 s each on 4 vCPUs, summing to 38 s.", "Its runs, timed or not, include those on the perfect crystal, and the semilocal search for the defect's structures."]}}